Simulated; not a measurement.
{"formula": "Ca2P2O7", "space_group": "P2_1/c", "property": "Bader charges", "method": {"name": "r²SCAN, with Bader's analysis of the density", "program": "our DFT code", "known_error": "In our tests on over 100 crystals, our DFT code's and VASP's mean charges of an element differed by 0.01 e in the median, and by about 0.3 e at most, in perchlorates, where our DFT code's match a calculation with all the electrons."}, "notes": ["A Bader charge is not an oxidation state: in a salt it's usually smaller, and in an alloy it also counts how the atoms share the space.", "Our own script averages the atoms' charges, and gives any maximum of the density on a bond between two like atoms of a non-metal or metalloid to those atoms.", "The remaining notes are on the crystal's structure and ground state.", "A real form can lie above another if it is made at high pressure or temperature. DFT can also misrank two forms, as r²SCAN puts rutile above anatase, and hcp Co above bcc.", "The gap in r²SCAN is typically 20 to 30% too narrow, by our tests."], "caution": "The crystal's structure or ground state is in some doubt; see the notes after the results.", "values": {"mean_charges_e": {"Ca": 1.67, "P": 3.87, "O": -1.59}, "mean_basin_volumes_Å3": {"Ca": 12.1, "P": 2.8, "O": 16.0}}, "structure": {"cell": {"a": 5.332, "b": 8.487, "c": 13.751, "beta": 112.95}, "sites": [["Ca", "4e", 0.0204, 0.1859, 0.2643], ["Ca", "4e", 0.3514, 0.1123, 0.5904], ["P", "4e", 0.2996, 0.7353, 0.027], ["P", "4e", 0.4062, 0.5119, 0.6807], ["O", "4e", 0.0746, 0.6579, 0.0522], ["O", "4e", 0.2471, 0.7411, 0.911], ["O", "4e", 0.2503, 0.5994, 0.7358], ["O", "4e", 0.2874, 0.0313, 0.7571], ["O", "4e", 0.3104, 0.1567, 0.163], ["O", "4e", 0.3336, 0.5855, 0.5653], ["O", "4e", 0.432, 0.1456, 0.4153]], "relaxed_in": "r²SCAN", "starting_structure": "a calculated one from the Materials Project"}, "ground_state": {"method": "r²SCAN", "program": "our DFT code", "energy_above_hull_meV_per_atom": 6, "magnetic_order": "none"}, "notes_on_the_results": {"notes": ["The remaining notes are on the crystal's structure and ground state.", "The crystal lies 6 meV per atom above another structure of this formula, in space group P4_1."]}, "run_times": {"this_property": ["Our DFT code, r²SCAN single point with Bader charges (44 atoms, 72 k-points): 38 s on 16 vCPUs (AMD EPYC)."]}}